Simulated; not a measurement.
{"formula": "Te", "space_group": "R-3", "property": "quasiparticle band gap", "method": {"name": "G₀W₀ from r²SCAN, without phonons or spin–orbit coupling, but for the values that name the coupling", "program": "dft", "known_error": "In our one test on a crystal of molecules or rare-gas atoms, argon, G₀W₀ from r²SCAN was a few tenths of an eV narrower than the measured band gap."}, "notes": ["For the gap with spin–orbit coupling, each band edge is moved as the coupling moves it in r²SCAN.", "The DFT code gives the quasiparticle levels, and our own scripts extrapolate them in plane waves and k-points and interpolate them onto a denser mesh of k-points.", "Coordinates of k are in the reciprocal axes of the conventional cell."], "structure": {"cell": {"a": 12.228, "c": 4.813}, "sites": [["Te", "18f", 0.0377, 0.2191, 0.1476]], "relaxed_in": "r²SCAN+rVV10", "starting_structure": "a calculated one from the Alexandria database"}, "values": {"band_gap_eV": 0.82, "gap_type": "indirect", "valence_top_at": "near k = (0.4, −0.31, 0.1)", "conduction_bottom_at": "near k = (0, 0, 0.38)", "least_direct_gap_eV": 0.94, "least_direct_gap_at": "near k = (0.04, 0.01, 0.34)", "numerical_error_eV": 0.06, "quasiparticle_weight_at_valence_top": 0.75, "quasiparticle_weight_at_conduction_bottom": 0.75, "gap_between_the_same_states_in_r²SCAN_eV": 0.61, "gap_between_the_same_states_with_bare_exchange_eV": 4.3, "band_gap_with_spin_orbit_eV": 0.76, "conduction_bottom_with_spin_orbit_at": "near k = (0.44, −0.34, 0.18)", "least_direct_gap_with_spin_orbit_eV": 0.86}, "measured": ["Measured on Te (P3121): band gap 0.34 eV (at 10 K, by optical absorption, on a single crystal).", "Measured on Te (hexagonal, P3121): band gap 0.33 eV.", "Measured on Te (phase not stated): band gap 0.34 eV (4.2 K).", "Measured on Te (P3121): band gap 0.33 eV (0 K).", "Measured on Te (P3121): band gap 0.34 eV (300 K).", "Measured on Te (P3121): band gap 0.33 eV (298 K)."], "ground_state": {"method": "r²SCAN+rVV10", "program": "dft", "energy_above_hull_meV_per_atom": 27, "band_gap_eV": 0.59, "band_gap_with_spin_orbit_eV": 0.57, "magnetic_order": "none"}, "notes_on_the_results": {"notes": ["G₀W₀ starts from r²SCAN without rVV10, whose gap on this structure is 0.60 eV.", "On 56 k-points, with the screening and the empty bands cut off at 100 eV, G₀W₀'s gap is an unconverged 0.80 eV. Extrapolating the mesh, from 32 and 56 points, changes that by +0.01 eV. Extrapolating the basis, by runs with harder PAW files and cutoffs of up to 260 eV on a coarser mesh, and by a remainder that is fitted to higher cutoffs in small cells, changes it by 0.00 eV. An edge lies between the mesh's points, where the correction is interpolated. The numerical error is about ±0.06 eV, mostly from the basis.", "Excitons absorb light below this gap, in a crystal of molecules or rare-gas atoms by several tenths of an eV to several eV.", "The remaining notes are on the crystal's structure and ground state.", "The crystal lies 27 meV per atom above another structure of this formula, a measured one (COD 9008580) in space group P3_221, whose strongest bonds, judged by their lengths, form chains."]}, "run_times": {"this_property": ["G₀W₀@r²SCAN quasiparticle energies with their ground state, 5 runs (6 atoms): from 9 s (2 k-points, 520 bands, 100 eV screening cutoff) to 58 s (2 k-points, 2,026 bands, 260 eV screening cutoff) on 4 vCPUs (AMD EPYC), summing to 2.1 min.", "G₀W₀@r²SCAN quasiparticle energies with their ground state (6 atoms, 56 k-points, 520 bands, 100 eV screening cutoff): 19 s on 16 vCPUs (AMD EPYC).", "r²SCAN+rVV10 single point with band energies, 2 runs (6 atoms, 112 k-points): 8 s (bands at 17 k-points) and 9 s (bands at 5 k-points) on 4 vCPUs (AMD EPYC).", "r²SCAN single point, 2 runs (6 atoms): 6 s (54 k-points) and 9 s (200 k-points) on 4 vCPUs (AMD EPYC).", "r²SCAN single point with band energies, 6 runs (6 atoms, 112 k-points): from 7 s (bands at 23 k-points) to 18 s (bands at 135 k-points) on 4 vCPUs (AMD EPYC), summing to 63 s.", "r²SCAN+SOC single point with band energies (6 atoms, 112 k-points, with a search for the band edges over many further k-points): 12 s on 16 vCPUs (AMD EPYC).", "r²SCAN single point with band energies (6 atoms, 112 k-points, bands at 4 k-points): 8 s on 4 vCPUs (AMD EPYC).", "Together these used 24 vCPU-minutes."]}}